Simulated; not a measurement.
{"formula": "BaCuF4", "space_group": "I4/mcm", "property": "orbital make-up of the electronic states", "method": {"name": "r²SCAN+U (U = 3 eV on Cu), with Löwdin's projections of the states", "program": "our DFT code", "known_error": "In our tests on eleven compounds of Cr to Ni, VASP's U, which acts on other orbitals than our DFT code's, gave the d states 1 to 9 points more of the valence edge, in one made the lowest empty state another band's, and moved the d states' centre up by up to 0.4 eV and the anion's p down by up to 0.6 in the five where those were compared, while another choice of orbitals often changes a share by 10 to 60% of itself."}, "notes": ["Our DFT code projects the states on free atoms' orbitals, made orthogonal by Löwdin's method, and our own script averages over energy, so counts and shares are approximate.", "A shell's centre is the mean energy of the middle 80% of its filled states, over all its element's atoms, and its marks are the means around their 10% and 90% points. Its count includes its share of the bonds, so a formally empty shell has one too.", "What a shell has below the lowest energy that is counted, as in the 2s bands of N, O and F, is left out, so its count can be short.", "Energies are from the valence-band top, and states are counted down to −12 eV, or −17 for Ba 5p. A shell may have gaps between its marks, so its centre is a mean and needn't be a level. Weight in a distant band can pull a mark far out, and the centre too.", "The U lowers the filled states of the shell that it acts on and raises the empty ones, so these figures depend on its size.", "The shares of the highest filled and the lowest empty state are means over any states that are degenerate with them. Those within 0.3 eV can differ, since a flatter band nearby can outweigh that state.", "The rest of the states lies in shells that aren't named, such as most elements' outer s, or in no orbital, as between the atoms. Most metals' empty p shells aren't projected on, so their neighbours' counts and shares take in part of that weight.", "The empty d shell of Ba is projected on for the shares, and not for the counts.", "The d shell of Ba is wide enough to take in part of the neighbours' states, so its weight in the filled states can be too high.", "These states are calculated without spin–orbit coupling, which would split Ba 5p.", "The remaining notes are on the crystal's structure and ground state.", "In our tests on five chlorides and bromides, the gap in r²SCAN with a U was up to 1.5 eV too narrow. We have tested no fluoride, whose gap may be several eV too narrow.", "r²SCAN+U can choose the wrong magnetic order, or give one to a crystal that really has none."], "caution": "The crystal's structure or ground state is in some doubt; see the notes after the results.", "structure": {"cell": {"a": 5.977, "c": 10.983}, "sites": [["Ba", "4a", 0, 0, 0.25], ["Cu", "4d", 0, 0.5, 0], ["F", "16l", 0.1604, 0.6604, 0.1199]], "relaxed_in": "r²SCAN+U (U = 3 eV on Cu)", "starting_structure": "a calculated one from the Alexandria database"}, "values": {"filled_shells": {"Ba 5p": {"electrons_per_atom": 5.9, "centre_eV": -9.06, "lower_mark_eV": -9.2, "upper_mark_eV": -7.4}, "Cu 3d": {"electrons_per_atom": 9.1, "centre_eV": -2.43, "lower_mark_eV": -4.5, "upper_mark_eV": -0.7}, "F 2p": {"electrons_per_atom": 5.8, "centre_eV": -2.08, "lower_mark_eV": -3.9, "upper_mark_eV": -0.9}}, "shares_within_0.3_eV_of_the_valence_band_top_percent": {"F 2p": 66, "Cu 3d": 29, "Ba 5d": 1, "the rest": 3}, "shares_within_0.3_eV_of_the_conduction_band_bottom_percent": {"Cu 3d": 75, "F 2p": 21, "Ba 5d": 1, "the rest": 3}, "shares_of_the_highest_filled_state_percent": {"F 2p": 68, "Cu 3d": 28, "Ba 5d": 1, "the rest": 3}, "shares_of_the_lowest_empty_state_percent": {"Cu 3d": 75, "F 2p": 19, "Ba 5d": 2, "the rest": 3}}, "ground_state": {"method": "r²SCAN+U", "program": "our DFT code", "energy_above_hull_meV_per_atom": 28, "magnetic_order": "antiferromagnetic", "kind_of_order_is_decided_in_this_method": false}, "notes_on_the_results": {"notes": ["The highest energy at which Ba 5p holds most of the states is −8.82 eV, and the next band begins 3.35 eV above that.", "The remaining notes are on the crystal's structure and ground state.", "The crystal lies 28 meV per atom above another structure of this formula, a measured one (COD 1534092) in space group Cmc2_1.", "The magnetic order is undecided, since the lowest states are too close to rank with confidence.", "The gap depends on the order: in r²SCAN+U and on the same k-points, another state, with a net moment of 1.0 μB per formula unit, has a gap that is 0.13 eV narrower.", "The electrons with a U may settle in several states, and this is the lowest that a search found in this cell."]}, "run_times": {"this_property": ["Our DFT code, r²SCAN+U single point with density of states, 2 runs (24 atoms, 75 k-points, 500-point k-mesh for the density of states, spin-polarised): 55 to 59 s each on 16 vCPUs (AMD EPYC).", "Of these, the runs added for the analysis of the shells (methods run: r²SCAN+U) used 16 vCPU-minutes.", "Of these, the runs added for the analysis of the band edges (methods run: r²SCAN+U) used 15 vCPU-minutes.", "A calculation may also rest on runs that weren't added for it."]}}